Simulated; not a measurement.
{"formula": "AuPbSb", "space_group": "P6_3mc", "property": "electric field gradients and quadrupole couplings", "method": {"name": "r²SCAN+rVV10", "program": "dft", "known_error": "These runs use's own PAW data, which differ from the ground state's."}, "notes": ["The gradients are for atoms at rest. Vzz is the tensor's principal value of largest size. A coupling is the size of eQVzz/h, for the isotope's tabulated quadrupole moment Q (Stone, IAEA, INDC(NDS)-0833, 2021).", "Spin–orbit coupling is left out, which can move the gradients at and beside Au, Pb and Sb. In our tests it moved some heavy elements' by next to nothing, and Bi's in Bi₂Se₃ by over half.", "We haven't compared a gradient at Pb with measurement, so the known error doesn't cover it."], "caution": "Some of these results are doubtful; see the notes after them.", "values": {"sites": {"Au": {"Vzz_1e21_V_per_m2": 28.8, "asymmetry": 0.0, "Vzz_axis": "along c", "isotope": "197Au", "quadrupole_coupling_size_MHz": 381, "highest_NQR_line_MHz": 191}, "Pb": {"Vzz_1e21_V_per_m2": 9.97, "asymmetry": 0.0}, "Sb": {"Vzz_1e21_V_per_m2": 1.5, "asymmetry": 0.0, "isotope": "121Sb", "quadrupole_coupling_size_MHz": 19.7, "highest_NQR_line_MHz": 5.9}}}, "structure": {"cell": {"a": 4.584, "c": 8.87}, "sites": [["Au", "2b", "1/3", "2/3", 0], ["Pb", "2a", 0, 0, 0.1712], ["Sb", "2b", "1/3", "2/3", 0.4225]], "relaxed_in": "r²SCAN+rVV10", "starting_structure": "a calculated one, made by putting other elements into a structure from the Materials Project or the Crystallography Open Database and relaxing it with the learned potential PET-OMat"}, "ground_state": {"method": "r²SCAN+rVV10", "program": "dft", "energy_above_hull_meV_per_atom": 0, "magnetic_order": "none"}, "notes_on_the_results": {"notes": ["By Löwdin's projections in the DFT code, Au's d orbitals hold 9.65 electrons, and dxy + dx²−y² − (dxz + dyz)/2 − dz² is −0.09, with z along the axis of Vzz. These counts move charge from anions to cations, so they compare only between sites with like neighbours, and to about 0.03 electron. A positive imbalance makes Vzz more positive, but uneven p orbitals, which aren't counted, often outweigh it.", "The gradient at Au is less sure than the known error says. Those of linear gold(I) were 11 to 38% too small, and those of square-planar gold(III) up to 1.9 mm/s off, most of all where the measured one is near zero.", "At Pb and Sb, a coarser mesh of k-points may change the gradient by up to a quarter, or by 0.04 × 10²¹ V/m² where it is small."]}, "run_times": {"this_property": ["r²SCAN+rVV10 single point with electric field gradients (6 atoms, 3,240 k-points): 76 s on 4 vCPUs (Intel Xeon).", "r²SCAN+rVV10 single point with electric field gradients on a coarser k-mesh as a check (6 atoms, 1,372 k-points): 66 s on 4 vCPUs (Intel Xeon).", "r²SCAN+rVV10 single point (6 atoms, 726 k-points): 44 s on 4 vCPUs (Intel Xeon).", "Together these used 12 vCPU-minutes."]}}